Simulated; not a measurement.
{"what": "The passage of one Co atom through monolayer h-BN with a single B vacancy, at 4% biaxial tension.", "series": ["Metals through monolayer h-BN with a single B vacancy, at 4% biaxial tension (the metal changes)", "Co through monolayer h-BN with a single B vacancy, under biaxial tension (the strain changes)"], "method": "Plane-wave PAW DFT in our DFT code, with a smooth cutoff about 510 eV, Gaussian smearing of 0.01 eV, a dipole correction and a search for lower electronic states at each minimum and top. Structures, and every value that names no other method, are from r²SCAN+rVV10 on Γ alone, at its own lattice constant. The values of HSE06+rVV10, rev-vdW-DF2, RPBE are single points at those structures, and not their own minima or saddles. HSE06's rVV10 has our DFT code's own fitted damping. RPBE has no dispersion. The periodic cell is neutral, with one guest, and the sheet free-standing, with no substrate, metal film or field. Energies are static, with no zero-point or thermal terms, and with collinear spin and no spin–orbit coupling.", "search": "The learned potential PET-MAD-S 1.6 proposed the structures: it dropped the atom on up to ten spots of each face (or of one, where they're alike) and put it at 16 random places in the sheet, all within 2.3 Å of the defect's middle, and relaxed 1 way through, of which 1 had its minima relaxed in DFT. The minima and tops given here were then relaxed in r²SCAN+rVV10, with every atom free and the cell fixed, the tops by a climbing elastic band. The atom was also dropped into the widest channel in r²SCAN+rVV10 itself. The path is the lowest over all those hops, which may be joined through copies by symmetry. Hops that looked far lower than the highest weren't climbed. No path was tried on which the atom stays behind in place of one of the sheet's, so a lower route may exist.", "lab_check": "The barriers are unchecked, as we found no measured one for a metal's passage through a known opening. Against related measurements, mostly on supported sheets or bulk crystals, r²SCAN+rVV10 missed two of our marks. Taking a top under the free atom's energy plus 0.3 eV as passable, it gave 4 of 5 reported outcomes (3 of them inferred with DFT's help), but not the only one that was blocked, Au at bilayer silica. For K on graphene it gave a binding 46% (0.46 eV) stronger, and a height just over 7% lower, than those on graphite, against marks of 25% and 7%. It met our marks on 6 bond lengths in graphene's holes (1.2% off on average; 4 are EXAFS fits of N-doped carbon powders) and on adatoms' sites and magnetism (5 of 6 right, but not Co's site).", "known_errors": "The search can miss a lower path or minimum. A second one, with other random starts and twice the effort, moved 5 of 58 random cases' barriers by over 0.1 eV: one down by 0.4 eV (53%), and four up by 8 to 14%. Another learned potential led DFT to a barrier over 0.1 eV lower in 2 of 27 (by 4 to 5%), and to such a deeper minimum in 1 of 28 (by 7% of its binding). Cells about twice as large moved 10 barriers by 0.05 eV on average (1.5% of their mean, but 45% of the smallest), and their binding energies by up to 7%, though the cases that depend most on the k-mesh weren't among them. In 4 cases VASP, on the same structures, differed by up to 0.02 eV in the barrier (at most 8%) and up to 0.13 eV in the binding energy (29% of that one).", "definitions": "A minimum counts if the guest has pulled none of the sheet's atoms from its place and lies within 3.1 Å of the defect's axis, or else only where no other was found. A landing is the lowest such one that an atom dropped from that side relaxed into, which can lie within the sheet, or at which the proposed paths stopped at over 0.5 Å from the middle on that side, if the way from there has the same top. A barrier is the path's top over that landing, so it leaves out the energy to get away again afterwards. The binding energy is the free atom's and the empty sheet's, less that of the deepest minimum that counts, which needn't lie on the path. A height is over the sheet's middle plane, as that lies about the atom. The solid metal is hcp Co.", "empty_sheet": {"cell": "N36B35", "unstrained_lattice_constant_A": 2.499, "faces_are_alike": true, "widest_straight_channel_radius_to_the_nuclei_A": 1.78, "buckling_A": 0.0, "cell_moment_muB": {"r²SCAN+rVV10": 1.0, "HSE06+rVV10": 1.0, "rev-vdW-DF2": 1.0, "RPBE": 1.0}, "highest_filled_and_lowest_empty_level_from_the_upper_vacuum_eV": {"r²SCAN+rVV10": [-6.18, -4.76], "HSE06+rVV10": [-6.73, -4.4]}, "about": "This is the lowest form that was found from starts near the plain cut. One whose atoms have hopped to other sites could be lower.", "largest_move_as_the_opening_relaxed_A": 0.3}, "free_atom_moment_muB": {"r²SCAN+rVV10": 3.0, "HSE06+rVV10": 3.0, "rev-vdW-DF2": 3.0, "RPBE": 3.0}, "outcome": "From above the atom relaxes as far as it does from below, so no barrier was found on the way in. What holds it back is the depth of its minimum. In r²SCAN+rVV10 the opening holds the atom 7.8 eV more tightly than the perfect sheet does, so getting away costs more than passing.", "energies": {"barrier_from_above_eV": {"r²SCAN+rVV10": 0.0}, "binding_energy_eV": {"r²SCAN+rVV10": 8.69, "HSE06+rVV10": 8.3, "rev-vdW-DF2": 8.65, "RPBE": 7.63}, "deepest_minimum_over_the_solid_metal_eV": {"r²SCAN+rVV10": -3.79}, "deepest_minimum_over_an_adatom_on_the_perfect_sheet_eV": {"r²SCAN+rVV10": -7.78, "HSE06+rVV10": -7.91, "rev-vdW-DF2": -7.94, "RPBE": -7.46}}, "agreement": {"binding_energy": "The 4 functionals span 1.06 eV (12% of r²SCAN+rVV10's value), and agree on the sign."}, "landing_from_above": {"height_A": 0.04, "nearest_neighbours_A": {"N": [1.77, 1.77, 1.77]}, "guest_hirshfeld_moment_muB": 2.82, "guest_bader_charge_e": 1.3, "largest_move_of_a_sheet_atom_A": 0.06, "cell_moment_muB": {"r²SCAN+rVV10": 4.0, "HSE06+rVV10": 4.0, "rev-vdW-DF2": 4.0, "RPBE": 4.0}, "highest_filled_and_lowest_empty_level_from_the_upper_vacuum_eV": {"r²SCAN+rVV10": [-5.96, -4.1], "HSE06+rVV10": [-6.68, -3.43]}}, "structures": {"about": "Cartesian positions in Å, from r²SCAN+rVV10, of the guest and of 24 of the sheet's atoms about its way.", "cell": [[15.596, 0.0, 0.0], [-7.798, 13.507, 0.0], [0.0, 0.0, 14.0]], "empty": ["N 1.55 -0.91 0.00", "B -1.35 2.31 0.00", "N -0.01 1.80 0.00", "N -1.32 3.81 0.00", "B 1.33 -2.32 0.00", "N 2.64 -3.05 0.00", "B 2.66 0.01 0.00", "N 3.95 -0.76 0.00", "B 1.34 2.30 0.00", "N 2.62 1.51 0.00", "B 0.00 4.53 0.00", "N 1.31 3.80 0.00", "B 3.93 -2.27 0.00", "B 3.91 2.26 0.00", "N -3.95 -0.76 0.00", "B -3.92 -2.26 0.00", "N -2.63 -3.04 0.00", "B -2.66 0.02 0.00", "N -1.54 -0.89 0.00", "B -3.92 2.26 0.00", "N -2.62 1.52 0.00", "B 0.00 -4.52 0.00", "B -1.32 -2.31 0.00", "N 0.00 -3.03 0.00"], "landing_from_above": ["Co 0.00 0.00 0.05", "N 1.54 -0.89 0.01", "B -1.34 2.35 0.00", "N 0.00 1.77 0.01", "N -1.33 3.83 0.00", "B 1.37 -2.33 0.00", "N 2.65 -3.07 0.00", "B 2.71 -0.02 0.00", "N 3.98 -0.76 0.00", "B 1.33 2.35 0.00", "N 2.62 1.51 0.00", "B 0.00 4.55 0.00", "N 1.33 3.83 0.00", "B 3.94 -2.27 0.00", "B 3.91 2.26 0.00", "N -3.98 -0.76 0.00", "B -3.94 -2.27 0.00", "N -2.65 -3.07 0.00", "B -2.71 -0.02 0.00", "N -1.54 -0.89 0.01", "B -3.91 2.26 0.00", "N -2.62 1.51 0.00", "B 0.00 -4.52 0.00", "B -1.37 -2.33 0.00", "N 0.00 -3.03 0.00"]}, "run_times": ["relaxation with r²SCAN+rVV10 in our DFT code (2 atoms): 4 s on 8 vCPUs (AMD EPYC).", "starting structures, relaxed by the learned potential PET-MAD-S 1.6 (71 atoms): 55 s on 4 vCPUs (AMD EPYC).", "r²SCAN+rVV10 relaxations in our DFT code, with searches for lower electronic states, 17 runs (71 to 72 atoms): 85 to 295 s each on 16 vCPUs (AMD EPYC).", "a search for resting places and paths, by the learned potential PET-MAD-S 1.6 (72 atoms): 96 s on 8 vCPUs (Intel Xeon).", "single points in our DFT code, with searches for lower electronic states, by r²SCAN+rVV10, rev-vdW-DF2, RPBE, 3 runs (1 to 72 atoms): 159 to 193 s each on 16 vCPUs (AMD EPYC).", "HSE06+rVV10 single point in our DFT code, started from r²SCAN+rVV10's, with searches for lower electronic states, 3 runs (1 to 72 atoms): 20 to 36 s each on one H200.", "r²SCAN+rVV10 relaxation of the solid metal in our DFT code (2 atoms): 12 s on 8 vCPUs (AMD EPYC)."]}